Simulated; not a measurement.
{"formula": "ZnRh2Se4", "space_group": "Fd-3m", "property": "point defect", "of": {"defect": "Se vacancy"}, "method": {"name": "DD-RSH-CAM supercell at one k-point, with the atoms held where r²SCAN left them after a search in PBEsol, and corrected for its size", "program": "VASP 6.6.1, with our DFT code for the band gap and the permittivities, our DFT code for the step to the valence-band top, and pydefect 0.10.1 for the correction", "known_error": "Seven anion vacancies' levels were 0.2 eV from measured ones on average. Any check of this hybrid's levels against measurement, here or in the notes, used r²SCAN's step from the supercell's highest filled level to the valence-band top. None was repeated with the hybrid's own step, which is used here. That step is calculated in our DFT code, and is taken to be the same in VASP."}, "caution": "Some of these results are doubtful; see the notes after them.", "values": {"host_band_gap_eV": 1.35, "stable_charges": null, "transition_levels": [{"charges": "+2/+1", "above_valence_band_eV": 0.14, "below_conduction_band_eV": 1.22}, {"charges": "+1/-1", "above_valence_band_eV": null, "below_conduction_band_eV": null}, {"charges": "-1/-2", "above_valence_band_eV": 1.31, "below_conduction_band_eV": 0.04}]}, "structure": {"origin_choice": 2, "cell": {"a": 10.454}, "sites": [["Zn", "8a", 0.125, 0.125, 0.125], ["Rh", "16d", 0.5, 0.5, 0.5], ["Se", "32e", 0.2623, 0.2623, 0.2623]], "relaxed_in": "r²SCAN", "starting_structure": "a calculated one, made by putting other elements into a structure from the Materials Project or the Crystallography Open Database and relaxing it with the learned potential PET-OMat"}, "ground_state": {"method": "r²SCAN", "program": "our DFT code", "energy_above_hull_meV_per_atom": 5, "magnetic_order": "none"}, "notes_on_the_results": {"notes": ["Charges from +2 to −4 were calculated, in a supercell of 56 atoms whose images lie 10.5 Å apart. There, at one mean-value k-point, away from Γ, VASP relaxed 19 defect structures with PBEsol, and then, with r²SCAN, the best at each charge that the defect held. A relaxation stops, often at its first step in the second functional, once it is predicted to gain under 4 meV more in the first or 8 meV in the second, and that gain is counted. One that runs out of steps may have up to 50 meV left. The size correction (after Kumagai and Oba) uses a static permittivity of 15.4.", "VASP then ran DD-RSH-CAM on six of the defect's structures and on the perfect cell, with the atoms held. Those are the states that were stable in r²SCAN or might become so, and the hybrid hasn't tested any other charge. The valence-band top is the perfect cell's highest level, moved by DD-RSH-CAM's own step from its k-point to the true top, and the gap of 1.4 eV is DD-RSH-CAM's by our DFT code. The step from the perfect cell's highest filled level to the valence-band top is 0.04 eV, by two DD-RSH-CAM runs in our DFT code on r²SCAN's structures: the perfect supercell at its one k-point, and the crystal's own cell on a k-mesh. Having only one k-point shifts that level, usually downwards through the exact exchange, and counting the step from it cancels that error. DD-RSH-CAM's share of exact exchange falls from 100% at short range to 7% at long range, which is the inverse of the crystal's electronic permittivity, and is half way between at 0.4 Å. Where a band edge is made of d levels whose shell isn't full, DD-RSH-CAM's gap can be far too wide: by 1 to 3 eV in the monoxides from MnO to NiO (Liu et al., 2020, J. Phys.: Condens. Matter 32, 015502). In our tests it is 0.7 eV too wide in TiO₂, whose shell is empty, and in LiCoO₂, whose cobalt has no moment, it is 6.5 eV where HSE06 gives 4.2.", "At a charge of 0 it was run only without spin, between two states that have spin. So a lower state there may have been missed, and the level that skips it isn't settled.", "As the Fermi level rises through the gap, the defect's charge seems to go from +2 to +1, then −1, then −2. (+2/+1) lies 0.14 eV above the valence-band top and 1.22 eV below the conduction-band bottom. (+1/−1) isn't settled, and came out 0.98 eV above the valence-band top and 0.37 eV below the conduction-band bottom. It takes more than one electron at once, but there the charge 0 lies 0.05 eV higher, so near that a negative U isn't shown. (−1/−2) lies 1.31 eV above the valence-band top and 0.04 eV below the conduction-band bottom.", "Counting from the valence-band top, the study from r²SCAN's energies, in HSE06's gap of 1.3 eV, has (+2/+1) at 0.24 eV; (+1/0) at 0.54 eV; (0/−1) at 1.07 eV. That puts (+2/+1) 1.09 eV, (+1/0) 0.79 eV and (0/−1) 0.26 eV below HSE06's conduction-band bottom.", "At a charge of +2, its nearest Zn (at first 2.49 Å away) moves about 0.65 Å outwards, and its 3 nearest Rh (at first 2.49 Å away) move by under 0.05 Å on average. At a charge of +1, with one unpaired electron and 71% of the atoms' spin on three Rh, its nearest Zn (at first 2.49 Å away) moves about 0.6 Å outwards, and its 3 nearest Rh (at first 2.49 Å away) move about 0.05 Å inwards. At a charge of −1, with one unpaired electron and 47% of the atoms' spin on one Rh, one Zn atom nearby moves 2.1 Å, into the empty site, and then has 3 Rh at 2.54 to 2.62 Å. At a charge of −2, with two unpaired electrons and 71% of the atoms' spin on three Rh, one Zn atom nearby moves 2.2 Å, into the empty site, and then has 3 Rh at 2.55 Å.", "At a charge of 0, DD-RSH-CAM leaves a force of 0.8 eV/Å, net of any in the perfect cell, on an atom of a localised state that misses being stable by 0.05 eV, so that state might gain up to some tenths of an eV by relaxing.", "That near the valence-band top, and at so high a charge, (+2/+1) may not lie in the gap at all, given the error of the correction for the cell's size. That near the conduction-band bottom, and at so high a charge, (−1/−2) may not lie in the gap at all, given the error of the correction for the cell's size.", "Each charge's spin was chosen at a k-point that splits degenerate levels, and in PBEsol unless another came close there, so a higher one may be the true one. At a charge of −1 and −2 it has in effect become Zn on Se's site beside a vacancy of Zn. No barrier to that change was calculated, so a plain vacancy may persist, with other levels. Only the nearest neighbours are listed, so longer bonds may be left out.", "The remaining notes are on the crystal's structure and ground state.", "At its size, the gap in r²SCAN is typically 20 to 40% too narrow, by our tests, and can be under half the real one."]}, "run_times": {"this_property": ["Our DFT code, r²SCAN DFPT permittivity and Born charges with their ground state (14 atoms, 5×5×5 k-mesh, further k-points of its own for the field's response): 24 s on 16 vCPUs (AMD EPYC).", "Our DFT code, RPA@r²SCAN dielectric matrix at one q-point with its ground state (14 atoms, 4 k-points, 1,192 empty bands, 150 eV screening cutoff): 20 s on 16 vCPUs (AMD EPYC).", "Our DFT code, DD-RSH-CAM single point (14 atoms, 4×4×4 k-mesh): 97 s on 16 vCPUs (Intel Xeon).", "Our DFT code, DD-RSH-CAM's screened stand-in single point with band energies (14 atoms, 4×4×4 k-mesh, bands at 3 k-points): 86 s on 16 vCPUs (AMD EPYC).", "Our DFT code, r²SCAN single point (14 atoms, 3×3×3 k-mesh): 6 s on 4 vCPUs (AMD EPYC).", "Our DFT code, HSE06 single point with band energies (14 atoms, 4×4×4 k-mesh, bands at 3 k-points): 89 s on 16 vCPUs (AMD EPYC).", "Our DFT code, r²SCAN single point with band energies (14 atoms, 4×4×4 k-mesh, bands at 4 k-points): 9 s on 4 vCPUs (Intel Xeon).", "Our DFT code, r²SCAN DFPT Γ-point phonons, permittivity and Born charges with their ground state (14 atoms, 5×5×5 k-mesh, further k-points of its own for the field's response): 72 s on 16 vCPUs (AMD EPYC).", "pydefect, finite-size charge corrections, 27 runs: 1 to 3 s each on 4 vCPUs (AMD EPYC), summing to 61 s.", "Our DFT code, DD-RSH-CAM single point of the perfect supercell for the step to the valence-band top (56 atoms, 1 k-point): 17 s on 16 vCPUs (Intel Xeon).", "Our DFT code, DD-RSH-CAM single point with band edges for the step to the valence-band top (14 atoms, 80 k-points): 33 s on 16 vCPUs (Intel Xeon).", "Its runs, timed or not, include those on the perfect crystal, and the semilocal search for the defect's structures."]}}